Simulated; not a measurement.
{"title": "The residual resistivity of Ta (bcc) with Cu on sites of Ta, 12.0 for each 100 of all its sites", "composition, at.%": {"Ta": 88.0, "Cu": 12.0}, "the perfect crystal": "Ta (bcc), Im-3m (229)", "series": ["The residual resistivity of Ta (bcc) with Cu on sites of Ta", "The residual resistivity of Ta (bcc) with defects, about 12 for each 100 of all the crystal's sites", "The residual resistivity of metals with Cu on sites of the host, about 12 for each 100 of all the crystal's sites"], "method": "The Kubo–Greenwood formula, summed by our own script on the levels and velocities of plane-wave PAW DFT in VASP 6.6.1, in r²SCAN, PBEsol and LDA, all on structures that PBEsol relaxed at 400 eV on 2×2×2 k-points. Each method has one self-consistent run on each cell, on 8 other inequivalent k-points, at 400 eV, with a Gaussian smearing of 0.1 eV and the PBE PAW datasets Cu and Ta. The runs have no spin, and no moments were tried. A periodic cell conducts perfectly by itself, so each one's conductivity, as a mean over directions, was summed with an added scattering rate η of 0.1 to 0.5 eV (a Lorentzian's half width), and fitted to 1/(ρ + aη) + cη. The result is the cells' mean ρ, and the extrapolation is our own. The atoms are at rest, so it leaves out phonons, as well as grain boundaries, surfaces, spin–orbit coupling and localisation beyond the cell.", "structures found by": "Three supercells of different shapes each had 200 Ta sites. In each, 24 random Ta atoms were replaced by Cu. Each cell was shaken and relaxed on the learned potential PET-MAD, and PBEsol then relaxed its atoms and its cell. The disorder is frozen in, and wasn't annealed. We didn't calculate whether the crystal would hold so much, or would hold it in this form, so a real film may instead have other defects, clusters or a second phase.", "our tests": "We compared about 680 of our results with about 3 defects for each 100 sites, in PBEsol, with the dilute limit by another method and program, which they needn't match exactly. In hosts with ample carriers, about 530 defects with no spin gave a median of 0.99 times that limit, with four fifths between 0.78 and 1.22 times, and all between 0.3 and 2.5. Another 70 weak scatterers, whose limit is under 5 µΩ·cm, gave 0.8 to 2.3 times, and 34 that were run with spin 0.2 to 1.9. In semimetals and other hosts with few carriers, 46 gave 0.1 to 3.3 times. That leaves out the cases that we call unresolved and ten whose guests lay in another place, and no larger amount was compared. The functionals share these errors, so their spread is no bound on them.", "lab check": "This method narrowly passed its lab check on crystals. r²SCAN (or PBEsol, for three with moments) was off by a factor of 1.32 on average, where our limit for passing is 1.35, against the measured residual resistivities of 21 crystals with 2 to 26% of vacancies or solutes. It gave 0.6 to 1.3 times the measured value, but 3.5 times for one nitride whose perfect crystal is unstable. It put in the right order all ten pairs that differ only in amount, and whose measured values differ by over 20%. None had interstitials or exchanged atoms, and none was of NiAl, TiN, Ru, Mo, Rh or Ir.", "results": {"r²SCAN": {"the residual resistivity, in µΩ·cm": 55.7, "the same from each cell alone, µΩ·cm": [55.8, 56.8, 54.4], "the same from η of 0.2 to 0.6 eV, µΩ·cm": 56.2, "the same for the perfect crystal, which should give zero, µΩ·cm": 0.0, "states at the Fermi level, per eV and atom": 0.99, "the perfect crystal's states there": 1.2}, "PBEsol": {"the residual resistivity, in µΩ·cm": 53.1, "the same from each cell alone, µΩ·cm": [52.7, 54.8, 51.9], "the same from η of 0.2 to 0.6 eV, µΩ·cm": 53.6, "the same for the perfect crystal, which should give zero, µΩ·cm": 0.0, "states at the Fermi level, per eV and atom": 1.0, "the perfect crystal's states there": 1.3}, "LDA": {"the residual resistivity, in µΩ·cm": 51.7, "the same from each cell alone, µΩ·cm": [51.1, 53.6, 50.2], "the same from η of 0.2 to 0.6 eV, µΩ·cm": 52.1, "the same for the perfect crystal, which should give zero, µΩ·cm": 0.0, "states at the Fermi level, per eV and atom": 1.0, "the perfect crystal's states there": 1.3}}, "the methods' range, as % of their mean": 7, "the resistivity over the number of defects for each 100 of all the sites, µΩ·cm": {"r²SCAN": 4.6, "PBEsol": 4.4, "LDA": 4.3}, "each element's rough share of the states at the Fermi level within the atoms' spheres, in r²SCAN, %": {"Ta": 95, "Cu": 5}, "the relaxed cells, in PBEsol": {"density, g/cm³": 16.4, "the perfect crystal's density, g/cm³": 17.1, "swelling over the perfect crystal with as many sites, % by volume (unsure by 0.5 points or more)": -3.6, "the largest principal strain of any cell against the perfect crystal, at equal volumes, % (unsure by up to 2 points)": 0.8, "rms move of the atoms from their sites, Å": 0.08, "shortest and typical distance from an atom of the first element to the nearest of the second, Å": {"Cu–Cu": [2.6, 3.09], "Cu–Ta": [2.64, 2.73], "Ta–Ta": [2.7, 2.77]}}, "the first cell": {"vectors, Å": [[-3.207, -6.437, -13.035], [3.212, -12.882, 6.52], [-14.491, -1.613, 4.904]], "atoms, Å": [["Cu", -1.46, -14.5, -8.12], ["Cu", -12.89, -12.87, -6.36], ["Cu", -12.86, -19.33, 0.16], ["Cu", -9.67, -16.1, -3.13], ["Cu", -14.45, -14.55, -1.77], ["Cu", -9.7, -9.66, -6.55], ["Cu", -16.08, -9.66, -3.22], ["Cu", 0.0, -12.89, -3.24], ["Cu", -6.45, -16.13, 3.27], ["Cu", 0.0, -12.85, 0.14], ["Cu", -14.5, -8.1, -1.67], ["Cu", -12.96, -9.64, -0.19], ["Cu", -3.22, -6.52, -3.37], ["Cu", -3.22, -12.86, 3.32], ["Cu", -12.82, -9.68, 3.48], ["Cu", -11.28, -11.27, 4.9], ["Cu", -3.23, -6.49, 0.15], ["Cu", -6.44, -12.99, 6.52], ["Cu", -9.84, -6.44, 3.08], ["Cu", -6.37, -6.43, 3.23], ["Cu", -1.56, -1.55, -1.6], ["Cu", -9.6, -12.86, 9.64], ["Cu", -6.48, -9.5, 6.36], ["Cu", -1.7, -8.04, 4.9], ["Ta", -9.71, -19.28, -3.27], ["Ta", -8.17, -17.64, -4.95], ["Ta", -6.46, -16.08, -6.52], ["Ta", -6.49, -19.3, -3.26], ["Ta", -4.87, -17.7, -4.92], ["Ta", -3.15, -16.05, -6.56], ["Ta", -1.56, -17.66, -4.9], ["Ta", -14.45, -14.54, -4.9], ["Ta", -14.38, -17.79, -1.63], ["Ta", -12.83, -16.13, -3.3], ["Ta", -11.21, -14.52, -4.9], ["Ta", -9.69, -12.87, -6.56], ["Ta", -8.09, -11.28, -8.15], ["Ta", -6.43, -9.68, -9.79], ["Ta", -4.76, -8.02, -11.4], ["Ta", -11.38, -17.76, -1.64], ["Ta", -8.13, -14.52, -4.91], ["Ta", -6.44, -12.89, -6.51], ["Ta", -4.8, -11.29, -8.16], ["Ta", -3.17, -9.66, -9.77], ["Ta", -8.1, -17.71, -1.62], ["Ta", -6.45, -16.09, -3.29], ["Ta", -4.79, -14.49, -4.91], ["Ta", -3.16, -12.94, -6.58], ["Ta", -1.55, -11.34, -8.16], ["Ta", -4.84, -17.72, -1.63], ["Ta", -3.17, -16.07, -3.29], ["Ta", -1.48, -14.45, -4.94], ["Ta", 0.0, -16.08, -3.25], ["Ta", -16.08, -9.65, -6.53], ["Ta", -14.55, -7.99, -8.15], ["Ta", -14.48, -11.27, -4.86], ["Ta", -12.89, -9.68, -6.51], ["Ta", -11.32, -8.07, -8.16], ["Ta", -12.88, -12.89, -3.26], ["Ta", -11.25, -11.29, -4.92], ["Ta", -8.07, -8.07, -8.15], ["Ta", -6.41, -6.42, -9.8], ["Ta", -12.93, -16.06, 0.0], ["Ta", -11.32, -14.51, -1.63], ["Ta", -9.68, -12.9, -3.25], ["Ta", -8.08, -11.28, -4.92], ["Ta", -6.4, -9.69, -6.51], ["Ta", -4.8, -8.04, -8.11], ["Ta", -3.17, -6.45, -9.77], ["Ta", -11.32, -17.71, 1.67], ["Ta", -9.74, -16.11, 0.03], ["Ta", -8.06, -14.48, -1.59], ["Ta", -6.43, -12.89, -3.26], ["Ta", -4.77, -11.28, -4.88], ["Ta", -3.12, -9.71, -6.51], ["Ta", -8.08, -17.71, 1.63], ["Ta", -6.46, -16.08, 0.0], ["Ta", -4.8, -14.47, -1.6], ["Ta", -3.14, -12.89, -3.29], ["Ta", -1.49, -11.32, -4.91], ["Ta", -3.21, -16.08, 0.02], ["Ta", -1.54, -14.43, -1.58], ["Ta", 0.0, -16.11, 0.05], ["Ta", -14.49, -8.11, -4.85], ["Ta", -12.92, -6.43, -6.5], ["Ta", -14.51, -11.29, -1.67], ["Ta", -12.9, -9.67, -3.25], ["Ta", -11.3, -8.08, -4.89], ["Ta", -9.67, -6.43, -6.53], ["Ta", -12.97, -12.94, -0.01], ["Ta", -11.33, -11.29, -1.66], ["Ta", -9.67, -9.67, -3.24], ["Ta", -8.06, -8.06, -4.91], ["Ta", -6.42, -6.44, -6.52], ["Ta", -4.78, -4.8, -8.14], ["Ta", -12.95, -16.03, 3.3], ["Ta", -11.34, -14.45, 1.65], ["Ta", -9.75, -12.86, 0.03], ["Ta", -8.07, -11.29, -1.61], ["Ta", -6.41, -9.66, -3.24], ["Ta", -4.79, -8.08, -4.9], ["Ta", -3.18, -6.48, -6.52], ["Ta", -9.73, -16.09, 3.29], ["Ta", -8.05, -14.49, 1.67], ["Ta", -6.44, -12.86, 0.03], ["Ta", -4.76, -11.24, -1.61], ["Ta", -3.14, -9.67, -3.26], ["Ta", -1.52, -8.05, -4.91], ["Ta", -4.81, -14.47, 1.7], ["Ta", -3.17, -12.87, 0.03], ["Ta", -1.5, -11.26, -1.59], ["Ta", -14.43, -11.16, 1.66], ["Ta", -1.61, -14.46, 1.69], ["Ta", 1.6, -14.49, 1.63], ["Ta", -16.08, -6.46, -3.18], ["Ta", -12.9, -6.45, -3.27], ["Ta", -11.28, -8.06, -1.65], ["Ta", -9.67, -6.44, -3.27], ["Ta", -8.04, -4.82, -4.88], ["Ta", -12.93, -12.91, 3.31], ["Ta", -11.44, -11.19, 1.63], ["Ta", -9.7, -9.65, 0.03], ["Ta", -8.02, -8.04, -1.59], ["Ta", -6.42, -6.46, -3.26], ["Ta", -4.82, -4.82, -4.86], ["Ta", -11.3, -14.45, 4.93], ["Ta", -9.74, -12.86, 3.27], ["Ta", -8.1, -11.25, 1.7], ["Ta", -6.43, -9.65, 0.03], ["Ta", -4.76, -8.01, -1.6], ["Ta", -1.6, -4.89, -4.84], ["Ta", -9.7, -16.08, 6.53], ["Ta", -8.02, -14.49, 4.89], ["Ta", -6.46, -12.88, 3.3], ["Ta", -4.82, -11.27, 1.71], ["Ta", -3.19, -9.67, 0.06], ["Ta", -1.65, -8.04, -1.6], ["Ta", -4.85, -14.49, 4.87], ["Ta", -1.6, -11.26, 1.71], ["Ta", 0.02, -9.63, 0.05], ["Ta", -1.62, -14.5, 4.89], ["Ta", 0.04, -12.83, 3.32], ["Ta", 1.61, -11.23, 1.65], ["Ta", -14.51, -4.84, -1.61], ["Ta", -14.39, -8.16, 1.69], ["Ta", -12.94, -6.52, -0.02], ["Ta", -11.29, -4.84, -1.62], ["Ta", -11.4, -8.18, 1.62], ["Ta", -9.72, -6.46, 0.02], ["Ta", -8.02, -4.81, -1.6], ["Ta", -6.39, -3.25, -3.24], ["Ta", -9.73, -9.66, 3.31], ["Ta", -8.09, -8.0, 1.7], ["Ta", -6.43, -6.46, 0.04], ["Ta", -4.73, -4.92, -1.61], ["Ta", -3.16, -3.2, -3.2], ["Ta", -11.26, -14.45, 8.17], ["Ta", -9.64, -12.84, 6.48], ["Ta", -7.97, -11.25, 4.92], ["Ta", -6.47, -9.61, 3.31], ["Ta", -4.85, -8.07, 1.68], ["Ta", -1.65, -5.02, -1.61], ["Ta", -8.06, -14.49, 8.14], ["Ta", -4.89, -11.28, 4.96], ["Ta", -3.25, -9.62, 3.32], ["Ta", -1.58, -8.08, 1.67], ["Ta", 0.05, -6.45, 0.08], ["Ta", -3.25, -12.87, 6.52], ["Ta", -1.64, -11.25, 4.9], ["Ta", 0.04, -9.6, 3.33], ["Ta", 0.05, -12.83, 6.51], ["Ta", 1.66, -11.22, 4.88], ["Ta", -14.53, -4.89, 1.68], ["Ta", -12.89, -6.48, 3.28], ["Ta", -11.34, -4.83, 1.6], ["Ta", -9.66, -3.25, 0.01], ["Ta", -12.82, -9.67, 6.53], ["Ta", -11.18, -7.96, 4.91], ["Ta", -8.05, -4.86, 1.68], ["Ta", -6.42, -3.24, -0.01], ["Ta", -11.18, -11.27, 8.16], ["Ta", -9.61, -9.64, 6.51], ["Ta", -8.18, -7.88, 4.81], ["Ta", -4.84, -4.82, 1.62], ["Ta", -3.18, -3.2, -0.02], ["Ta", -7.93, -11.19, 8.05], ["Ta", -4.88, -7.99, 4.87], ["Ta", -3.22, -6.43, 3.27], ["Ta", -1.63, -4.84, 1.63], ["Ta", 0.01, -3.22, -0.01], ["Ta", 0.03, -6.48, 3.32], ["Ta", -12.89, -3.22, 3.25], ["Ta", -12.86, -6.47, 6.55], ["Ta", -11.24, -4.88, 4.9], ["Ta", -9.7, -3.25, 3.26], ["Ta", -8.08, -1.62, 1.62], ["Ta", -8.17, -4.96, 4.82], ["Ta", -6.48, -3.24, 3.26], ["Ta", -4.84, -1.62, 1.62], ["Ta", -14.39, -20.83, -1.62]]}, "run_times": ["relaxations with the learned potential PET-MAD, and not DFT, 4 runs (200 atoms): 33 to 104 s each on 4 vCPUs (AMD EPYC).", "PBEsol relaxation, in VASP, 6 runs (200 atoms): 259 to 4,842 s each on 32 vCPUs (AMD EPYC, Intel Xeon).", "r²SCAN single point with optical matrix elements, in VASP, 6 runs (200 atoms): 3,623 to 5,949 s each on 32 vCPUs (AMD EPYC, Intel Xeon).", "PBEsol single point with optical matrix elements, in VASP, 6 runs (200 atoms): 925 to 6,384 s each on 32 vCPUs (AMD EPYC, Intel Xeon).", "LDA single point with optical matrix elements, in VASP, 6 runs (200 atoms): 1,363 to 4,775 s each on 32 vCPUs (AMD EPYC, Intel Xeon)."]}